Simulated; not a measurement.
{"formula": "La3CuO6", "space_group": "Cmc2_1", "property": "spontaneous polarisation and its reversal", "method": {"name": "r²SCAN, with a search for a non-polar structure from which the Berry phase could be followed, at 0 K", "program": "The DFT code, with our own scripts for that search", "known_error": "The error of these figures isn't known, since our tests against measurement counted no such run."}, "notes": ["The search went on to far references, which take a large shear, or a shift of over 1.2 Å for some atom or 0.56 Å as a root mean square.", "Of six far references that were found, DFT was given only the two that a learned potential, PET-OMat, chose after relaxing each itself. No value here is the potential's.", "References were sought only in the crystal's primitive cell. An antipolar order that needs a larger cell wasn't tried, and could lie far lower, even below the crystal.", "The remaining notes are on the crystal's structure and ground state.", "r²SCAN can choose the wrong magnetic order, or give one to a crystal that really has none."], "caution": "The crystal's structure or ground state is in some doubt; see the notes after the results.", "values": {"spontaneous_polarisation_μC_per_cm2": null, "switching_barrier_upper_bound_meV_per_atom": null, "polar_well_depth_upper_bound_meV_per_atom": null, "ideal_switching_field_upper_bound_MV_per_cm": null}, "structure": {"cell": {"a": 9.367, "b": 11.782, "c": 5.731}, "sites": [["La", "4a", 0, 0.1058, 0], ["La", "8b", 0.1941, 0.3924, 0.036], ["Cu", "4a", 0, 0.3112, 0.5675], ["O", "4a", 0, 0.2865, 0.2427], ["O", "4a", 0, 0.4522, 0.7315], ["O", "8b", 0.1499, 0.2424, 0.7395], ["O", "8b", 0.159, 0.0108, 0.2718]], "relaxed_in": "r²SCAN", "starting_structure": "a calculated one from the Alexandria database"}, "ground_state": {"method": "r²SCAN", "program": "dft", "energy_above_hull_meV_per_atom": 85, "magnetic_order": "ferromagnetic"}, "notes_on_the_results": {"notes": ["No polarisation or barrier is given. The reference is a non-polar structure halfway to the reversed crystal, but it came out with no gap, or one under 0.15 eV, which in a magnet may be a failing of the calculation. Each atom is taken straight to a nearby place of its kind in the reversed copy, so routes on which a group turns far, and most on which layers slide, aren't tried.", "Relaxed with its symmetry held, the reference has space group P2_1/m, and came out 13.5 meV per atom above the crystal.", "With its own axes and origin, it has a = 6.707 Å, b = 5.609 Å, c = 8.383 Å and beta = 106.44°, with La at 2e (0.0611, 0.25, 0.2779), La at 2e (0.6176, 0.25, 0.8884), La at 2e (0.6563, 0.25, 0.4389), Cu at 2e (0.147, 0.25, 0.9168), O at 2a (0, 0, 0), O at 2c (0, 0, 0.5), O at 4f (0.2979, 0.0106, 0.8534) and O at 4f (0.3547, 0.5003, 0.3344).", "Another reference, in space group C2/c, lies 109 meV per atom above the crystal. It gives no polarisation, since it came out with no gap, or one under 0.15 eV, which in a magnet may be a failing of the calculation.", "Another reference, in space group C2/c, lies 178 meV per atom above the crystal. It gives no polarisation, since it came out with no gap, or one under 0.15 eV, which in a magnet may be a failing of the calculation.", "The lowest reference did relax, but we give no depth for the polar well where a calculation on its route failed or is in doubt.", "A far one, in space group P2_1/c, lies 11.4 meV per atom above the crystal. It gives no polarisation, since its moments aren't the crystal's.", "A far one, in space group C2/c, lies 151 meV per atom above the crystal. It gives no polarisation, since its moments aren't the crystal's.", "The remaining notes are on the crystal's structure and ground state.", "Another structure of this formula, one from OQMD in space group P2/m, lies 83 meV per atom below the crystal.", "Without a U, the gap in r²SCAN of a compound with moments on an open d shell can be several times too narrow."]}, "run_times": {"this_property": ["r²SCAN relaxation, 14 runs (20 atoms): from 8 s (60 k-points, 2 steps) to 65 s (54 k-points, spin-polarised, 24 steps) on 16 vCPUs, summing to 8.8 min.", "r²SCAN single point, 6 runs (20 atoms): from 11 s (120 k-points) to 48 s (288 k-points, spin-polarised) on 16 vCPUs (AMD EPYC), summing to 2.7 min.", "r²SCAN single point with band energies, 6 runs (20 atoms): from 9 s (36 k-points, bands at 25 k-points) to 2.0 min (288 k-points, bands at 221 k-points, spin-polarised) on 16 vCPUs (AMD EPYC), summing to 4.7 min.", "r²SCAN single point with band energies, 2 runs (20 atoms): 21 s (36 k-points, bands at 15 k-points) and 24 s (30 k-points, bands at 22 k-points) on 4 vCPUs.", "The learned potential PET-OMat, screening of polarisation-switching paths (20 atoms, 6 paths): 45 s on 4 vCPUs (AMD EPYC).", "Together these used 4.5 vCPU-hours."]}}